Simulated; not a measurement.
{"formula": "AgNiF3", "space_group": "Pnma", "property": "lattice thermal conductivity", "of": {"temperature_K": 600}, "method": {"name": "the phonons' Boltzmann equation with three-phonon, four-phonon and isotope scattering but none by spins, and wave-like tunnelling between branches, on forces from r²SCAN+U", "program": "The DFT code, phono3py 4.13 and FourPhonon 1.3, with our own scripts for the force constants", "known_error": "In our tests near 300 K, some in PBEsol, crystals that were too anharmonic for this method or had imaginary modes came out at 0.3 to 4 times the measured value."}, "notes": ["The crystal is taken as perfectly ordered, and any mixing of its elements on one kind of site, as in a solid solution, would usually lower the conductivity, and greatly if their masses differ widely.", "The forces are those of the antiferromagnetic state that was calculated, at 0 K. Heat that the spins carry is left out, and so is their scattering of phonons. That scattering would lower the lattice's part, above all where the spins are disordered. In our test at 300 K, MnF₂, MnO and MnTe, and NiO and Fe₂O₃ with a U, came out at 0.7 to 1.4 times their measured conductivities, but Cr₂O₃ at 3.4 times.", "An element's sites are numbered in the order in which the structure lists them.", "Wavevectors q are in the reciprocal axes of the conventional cell.", "The remaining notes are on the crystal's structure and ground state.", "In our tests on five chlorides and bromides, the gap in r²SCAN with a U was up to 1.5 eV too narrow. We have tested no fluoride, whose gap may be several eV too narrow.", "r²SCAN+U can choose the wrong magnetic order, or give one to a crystal that really has none."], "caution": "Some of these results are doubtful; see the notes after them.", "structure": {"cell": {"a": 5.564, "b": 7.849, "c": 5.566}, "sites": [["Ag", "4c", 0.0311, 0.25, 0.4935], ["Ni", "4a", 0, 0, 0], ["F", "4c", 0.4879, 0.25, 0.5759], ["F", "8d", 0.214, 0.5391, 0.7138]], "relaxed_in": "r²SCAN+U (U = 2.4 eV on Ni)", "starting_structure": "a calculated one from the Alexandria database"}, "values": {"conductivity_W_per_m_K": null}, "ground_state": {"method": "r²SCAN+U", "program": "dft", "energy_above_hull_meV_per_atom": 0, "magnetic_order": "antiferromagnetic"}, "notes_on_the_results": {"notes": ["The conductivity isn't settled, since in displacements as large as thermal motion's at 600 K the cubic forces are 32.8% of the harmonic ones, and we trust force constants of the lattice at rest only up to 30%. The fitted force constants give no imaginary phonon.", "Its phonons' widths are on average 17.0% of their frequencies, counting none as over 100%, where we trust this perturbation theory only up to 8%. Without four-phonon scattering, whose calculated rates are unsure once they are so high, the mean width would be 10.8%. The solution itself came to 1.08 W/(m K), as a mean over directions. That and the figures below may be far off, and count as no values. In our tests, crystals that were too anharmonic mostly came out at 0.4 to 0.9 times their measured conductivities, but CuI at 4 times. The force constants were fitted to the forces in 70 randomly displaced supercells, with Born charges found by perturbation theory with PBEsol+U, on the crystal as relaxed in that, with a U of 6.2 eV on Ni.", "By direction, the solution came to 1.08 W/(m K) along a, 1.08 along b and 1.09 along c.", "The heat capacity is 3.30 MJ/(m³ K). In displacements as large as classical thermal motion's, the cubic forces are 33% of the harmonic ones. The strongest bonds set that figure, which says little of a loosely held atom. Over all the modes, most of which carry little heat, the phonons' widths are on average 17.0% of their frequencies, and would be 10.8% without four-phonon scattering. Four-phonon collisions make 33% of the scattering of those that carry the heat.", "Half of the heat is carried by phonons below 52 cm⁻¹, and nine tenths below 386, in a spectrum that reaches 512. Half is carried by free paths of over 1.3 nm, in modes that hold 1.8% of the heat capacity. Half is carried by phonons that are faster than 1.9 km/s, and half by those that live longer than 1.0 ps. These medians follow whichever modes still carry the heat, so more scattering can raise them.", "By frequency, in steps of 50 cm⁻¹ from zero, the shares of the heat are 47, 10, 8, 9, 6, 5, 4, 5 and 5%, with 2% above 450. By branch, counted from the lowest at each wavevector, the first 6 carry 19, 21, 13, 1, 0 and 0%, and the other 54 together 45%.", "These are the 8 modes with the largest shares of the heat on this mesh of 405 wavevectors, each with its number of equivalent wavevectors, its frequency, speed and lifetime, and their joint share: branch 3 at q = (0, 0, 1/9), ×2, 32 cm⁻¹, 4.4 km/s, 5.5 ps, 3.0%; branch 3 at q = (1/9, 0, 0), ×2, 31 cm⁻¹, 4.4 km/s, 5.3 ps, 2.9%; branch 2 at q = (0, 1/5, 0), ×2, 19 cm⁻¹, 2.2 km/s, 14 ps, 2.7%; branch 2 at q = (0, 0, 1/9), ×2, 15 cm⁻¹, 2.2 km/s, 20 ps, 2.6%; branch 1 at q = (1/9, 0, 0), ×2, 15 cm⁻¹, 2.2 km/s, 19 ps, 2.6%; branch 2 at q = (1/9, 0, 1/9), ×4, 21 cm⁻¹, 2.1 km/s, 11 ps, 2.5%; branch 1 at q = (1/9, 0, 1/9), ×4, 19 cm⁻¹, 2.0 km/s, 12 ps, 2.5%; branch 1 at q = (0, 1/5, 0), ×2, 19 cm⁻¹, 2.1 km/s, 13 ps, 2.3%. The modes nearest Γ also stand for the longer waves that the mesh misses, so their shares, and those of the lowest frequencies, depend on the mesh. The four-phonon rates are sampled at random, so the lifetime and share of a mode that is scattered mostly that way can be far off.", "It would be 24% higher without four-phonon scattering, the same with one isotope of each element, and the same by relaxation times, which treat every collision as resisting the flow. Tunnelling between modes gives 55% of it, or 0.60 W/(m K), which is left out of the shares of the heat above. Our own correction for the longest sound waves, which phono3py's mesh samples poorly, gives 5% of the conductivity. In grains of 100 nm, whose walls scatter every phonon, it is 1.04 W/(m K), or 96% as much. That includes 0.60 W/(m K) of tunnelling, which was calculated again with the walls' scattering added to the modes' widths. Of the heat in those grains, tunnelling aside, half is carried below 62 cm⁻¹ and nine tenths below 390, and the lowest three branches carry 49%. Tunnelling isn't calculated again for the mean values without four-phonon scattering and with one isotope of each element, but is held at 0.60 W/(m K).", "By the fitted force constants, the lowest optical mode at Γ is 55 cm⁻¹, moving the atoms mostly along a, with 68% of its kinetic energy on Ag and 32% on F (31% on F2); and the lowest mode of the waves that double the cell, at q = (0, 1/2, 0), is 43 cm⁻¹, moving the atoms mostly along a, with 66% of its kinetic energy on Ag, 19% on F (14% on F2) and 16% on Ni. A mode can be low because its atoms are heavy, so these shares needn't show which atom is held most loosely.", "At 600 K its phonons are strongly damped. Heat then also shifts their frequencies, which is left out, and can change the value by a third or more.", "A separate calculation of its harmonic spectrum, by frozen waves, found no imaginary mode at its own wavevectors."]}, "run_times": {"this_property": ["Drawing of randomly displaced supercells: 3 s on 4 vCPUs (AMD EPYC).", "r²SCAN+U single point, 74 runs (spin-polarised): from 15 s (80 atoms, 4 k-points) to 82 s (100 atoms, 2×2×2 k-mesh) on 16 vCPUs, summing to 46 min.", "PBEsol+U single point (20 atoms, 36 k-points, spin-polarised): 13 s on 4 vCPUs (AMD EPYC).", "PBEsol+U single point (20 atoms, 150 k-points, spin-polarised): 15 s on 16 vCPUs (AMD EPYC).", "PBEsol+U relaxation (20 atoms, 36 k-points, spin-polarised, 5 steps): 11 s on 16 vCPUs (AMD EPYC).", "PBEsol+U single point with band energies, 2 runs (20 atoms, 150 k-points, spin-polarised): 14 s (bands at 5 k-points) and 24 s (bands at 91 k-points) on 16 vCPUs (AMD EPYC).", "PBEsol+U DFPT permittivity and Born charges with their ground state (20 atoms, 72 k-points, further k-points of its own for the field's response, spin-polarised): 1.7 min on 16 vCPUs (AMD EPYC).", "phono3py and FourPhonon, phonon Boltzmann transport with three-phonon scattering and randomly sampled four-phonon processes, after a fit of force constants to given forces (20 atoms, 405 three-phonon q-points): 5.2 min on 16 vCPUs (AMD EPYC).", "Together these used 14 vCPU-hours."]}}